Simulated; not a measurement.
{"formula": "AgNbO3", "space_group": "Cmcm", "property": "refractive index and optical absorption", "method": {"name": "r²SCAN by independent particles, moved to HSE06's gap, without excitons, local fields, phonons or spin–orbit coupling", "program": "dft", "known_error": "In our tests on 54 crystals with direct gaps over 1.2 eV, it missed the refractive index measured below the gap by 3% on average, while Abbe numbers were about a quarter too high, and absorption near the edge was often only half the measured."}, "notes": ["The onsets share the error of HSE06's gap. In our tests on 25 oxides of early transition metals to which it gave 2 to 4 eV, HSE06 missed the measured gap, mostly an edge of absorption, by 0.4 eV on average, and was usually too wide.", "Coordinates of k are in the reciprocal axes of the conventional cell.", "The remaining notes are on the crystal's structure and ground state.", "A real form can lie above another if it is made at high pressure or temperature. DFT can also misrank two forms, as r²SCAN puts rutile above anatase, and hcp Co above bcc.", "r²SCAN puts Cu's and Ag's filled d levels too high, so such a compound's gap is typically 0.8 to 1.5 eV too narrow, and can close."], "caution": "Some of these results are doubtful; see the notes after them.", "values": {"refractive_index_at_long_wavelengths": 2.49, "electronic_permittivity": 6.2, "refractive_index_at_589_nm": 2.69, "refractive_index_at_589_nm_by_polarisation": {"along a": 2.69, "along b": 2.71, "along c": 2.67}, "birefringence_at_long_wavelengths": 0.009, "birefringence_at_589_nm": 0.04, "abbe_number": null, "onset_of_direct_absorption_at_1_per_μm_eV": 2.47, "onset_above_band_gap_eV": 0.05, "onset_of_direct_absorption_at_10_per_μm_eV": 2.81, "direct_absorption_at_589_nm_per_μm": 0, "efficiency_of_an_ideal_solar_cell_0.5_μm_thick_by_direct_absorption_percent": 12.7}, "structure": {"cell": {"a": 7.806, "b": 7.871, "c": 7.885}, "sites": [["Ag", "4c", 0, 0.0043, 0.25], ["Ag", "4c", 0, 0.5061, 0.25], ["Nb", "8d", 0.25, 0.25, 0], ["O", "8e", 0.2091, 0, 0], ["O", "8f", 0, 0.2888, 0.0343], ["O", "8g", 0.2153, 0.7436, 0.25]], "relaxed_in": "r²SCAN", "starting_structure": "a calculated one from the Materials Project"}, "ground_state": {"method": "r²SCAN", "program": "dft", "energy_above_hull_meV_per_atom": 25, "magnetic_order": "none"}, "notes_on_the_results": {"notes": ["Every transition is moved up by 1.01 eV, which makes the least direct gap 2.42 eV, as in HSE06. That is also its band gap.", "The transition across r²SCAN's least direct gap, at the zone-boundary point k = (0, 1, 0), is weak: its Kane energy 2|p|²/m is 0.73 eV, as a mean over polarisations (0.00 along a, 2.2 along b and 0.00 along c). The first transition at that point whose mean Kane energy is 1 eV or more lies 1.92 eV higher.", "Some polarisation reaches 1 per μm at 2.43 eV, and at 2.65 eV all of them do, a spread of 0.22 eV. By axis, it is first reached at 2.55 eV along a, 2.43 eV along b and 2.65 eV along c.", "Up to 9 eV, the mean ε₂, smoothed, has peaks of 6.3 at 5.1 eV and 6.2 at 7.0 eV.", "The mean index rises by 0.2887 from 656 to 486 nm, for an Abbe number of 5.9, which doesn't count, since the crystal absorbs at or near those wavelengths.", "Sunlight (AM1.5G) offers 7.2 mA/cm² above the band gap of 2.42 eV, of which a film 500 nm thick on a mirror, with no reflection at its front, absorbs 6.5. With only the radiative loss of a perfect absorber with that gap, a film's efficiency would be 12.7%.", "Spin–orbit coupling, which is left out, narrows the band gap by 0.06 eV, and may move the onsets by as much.", "The remaining notes are on the crystal's structure and ground state.", "The crystal lies 25 meV per atom above another structure of this formula, one built by analogy in space group C2/m."]}, "run_times": {"this_property": ["HSE06 single point with band energies (20 atoms, 64 k-points, bands at 3 k-points): 2.1 min on 16 vCPUs (AMD EPYC).", "r²SCAN single point with independent-particle optics, 2 runs (20 atoms, 72 k-points): 19 s (1 k-point for the optics, 46 empty bands) and 6.6 min (75 empty bands) on 4 vCPUs (AMD EPYC).", "Together these used 61 vCPU-minutes."]}}